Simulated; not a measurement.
{"formula": "La8Co2Rh3", "space_group": "C2/m", "property": "magnetic ground state among collinear orders", "method": {"name": "r²SCAN", "program": "dft", "known_error": "On metals of V to Ni other than oxides and halides in our tests, it told rightly whether a magnet has a net moment or is an antiferromagnet in 82 of 96, made strong magnets' net moments 14% too large on average, and gave moments to 13 of 22 that have no magnetic order. Its competing phases and elements may have used any of our builds. Put on one zero, their energies agreed within 0.13 meV per atom in nine of ten, but about one magnetic run in fifty ended in another state."}, "notes": ["r²SCAN puts the magnetic metals Cr, Fe and Co too low in energy beside many of their compounds, so one that has been made can seem unstable, most of all where that element is among its competing phases."], "structure": {"cell": {"a": 12.901, "b": 8.327, "c": 7.077, "beta": 90.93}, "sites": [["La", "4i", 0.1137, 0, 0.3365], ["La", "4i", 0.386, 0, 0.6875], ["La", "8j", 0.1362, 0.2533, 0.8407], ["Co", "4i", 0.2287, 0, 0.987], ["Rh", "2a", 0, 0, 0], ["Rh", "4h", 0, 0.2628, 0.5]], "relaxed_in": "r²SCAN", "starting_structure": "a calculated one from the Alexandria database"}, "values": {"magnetic_order": "none", "kind_of_order_is_decided_in_this_method": true, "net_moment_μB_per_formula_unit": 0.0}, "ground_state": {"method": "r²SCAN", "program": "dft", "energy_above_hull_meV_per_atom": 87}, "notes_on_the_results": {"notes": ["No lower state came from starting with parallel spins."]}}